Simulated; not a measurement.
{"formula": "RbAg2ICl6", "space_group": "P1", "property": "relaxed structure and formation energy", "method": {"name": "r²SCAN+rVV10", "program": "dft"}, "notes": ["DFT took every step of the relaxation. No distortion of lower symmetry was looked for, except any that an order of spins or orbitals brings, so the crystal may be unstable against one.", "The values with spin–orbit coupling rest on a further run, with no atom moved. All the others leave it out.", "The hull is built from a list of measured and predicted phases of these elements, in the same method. Most of those were relaxed by a learned potential and then loosely by DFT, which in a few left the potential's cell as it was.", "In our tests the cohesive energies of 22 transition metals missed by 0.4 eV per atom on average, and a compound carries its elements' errors in proportion.", "A label such as Ag1 counts that element's sites, in the structure's order.", "The formation energy is relative to bcc Rb, fcc Ag, solid I₂ and Cl₂ molecules.", "Our list of phases has no other structure of this formula, so none was compared.", "The gap of a halide in r²SCAN+rVV10 is typically 25 to 35% too narrow, by our tests."], "caution": "Some of these results are doubtful; see the notes after them.", "structure": {"cell": {"a": 5.783, "b": 6.624, "c": 8.036, "alpha": 104.19, "beta": 75.92, "gamma": 80.2}, "sites": [["Rb", "1a", 0, 0, 0], ["Ag", "1a", 0.5871, 0.5303, -0.1798], ["Ag", "1a", 0.4921, 0.1162, 0.6005], ["I", "1a", 0.2163, 0.4413, 0.314], ["Cl", "1a", 0.1574, 0.4546, 0.8247], ["Cl", "1a", -0.0234, 0.8022, 0.3552], ["Cl", "1a", 0.5778, 0.9224, 0.8153], ["Cl", "1a", 0.4473, 0.0587, 0.2882], ["Cl", "1a", 0.8261, 0.3521, 0.4802], ["Cl", "1a", 0.6139, 0.496, 0.1284]], "relaxed_in": "r²SCAN+rVV10", "before_relaxation": {"source": "a calculated one from the Alexandria database", "space_group": "P1", "cell": {"a": 7.102, "b": 7.316, "c": 7.812, "alpha": 86.26, "beta": 70.21, "gamma": 65.95}, "sites": [["Rb", "1a", 0, 0, 0], ["Ag", "1a", 0.506, 0.8307, 0.2483], ["Ag", "1a", 0.5418, 0.1958, 0.6961], ["I", "1a", 0.0108, 0.5164, 0.5054], ["Cl", "1a", 0.1793, 0.5501, 0.7357], ["Cl", "1a", 0.2564, 0.6592, 0.2635], ["Cl", "1a", 0.5086, 0.9456, 0.9295], ["Cl", "1a", 0.6023, 0.0663, 0.3813], ["Cl", "1a", 0.774, 0.3639, 0.7515], ["Cl", "1a", 0.8475, 0.4774, 0.2765]]}}, "values": {"formation_energy_eV_per_atom": -0.836, "energy_above_hull_meV_per_atom": 82, "cohesive_energy_eV_per_atom": 2.49, "band_gap_eV": 1.42, "gap_is_direct": true, "least_direct_gap_eV": 1.42, "density_g_per_cm3": 3.79, "volume_Å3_per_atom": 28.07, "magnetic_order": "none", "formation_energy_with_spin_orbit_eV_per_atom": -0.836, "band_gap_with_spin_orbit_eV": 1.38, "least_direct_gap_with_spin_orbit_eV": 1.38, "dimensions_of_bonding": 3, "is_polar": true, "nearest_neighbours_Å": {"I–Cl": 2.45, "Ag–Cl": 2.48, "Rb–Cl": 3.2}, "neighbours": {"Rb": "9 Cl at 3.20 to 3.88 Å, 1 Ag at 3.89 Å and 1 I at 3.95 Å [1 more Cl at 4.51 Å]", "Ag1": "5 Cl (4 at 2.58 to 2.61 and 1 at 3.26 Å) and 1 Ag at 3.09 Å", "Ag2": "5 Cl at 2.48 to 3.06 Å and 1 Ag at 3.09 Å", "I": "4 Cl at 2.45 to 2.59 Å and 1 Rb at 3.95 Å", "Cl1": "3 Ag (1 at 2.61, 1 at 2.62 and 1 at 3.26 Å, the nearest two 72° apart) and 2 Rb at 3.41 and 3.78 Å", "Cl2": "1 I at 2.45 Å, 1 Ag at 3.06 Å and 1 Rb at 3.40 Å", "Cl3": "2 Ag at 2.48 and 2.60 Å (132° apart) and 2 Rb at 3.20 Å", "Cl4": "1 Ag at 2.53 Å, 1 I at 2.59 Å (Ag–Cl–I 101°) and 2 Rb at 3.36 and 3.88 Å", "Cl5": "1 I at 2.57 Å, 2 Ag at 2.61 and 2.82 Å and 1 Rb at 3.77 Å", "Cl6": "1 I at 2.55 Å, 1 Ag at 2.58 Å (I–Cl–Ag 112°) and 1 Rb at 3.40 Å"}, "lowest_mixture_of_other_formulas": [{"formula": "Ag3Cl4", "space_group": "P-1", "share_of_atoms": 0.35, "formation_energy_eV_per_atom": -0.66, "structure_is_by_analogy": true}, {"formula": "RbICl4", "space_group": "C2/c", "share_of_atoms": 0.3, "formation_energy_eV_per_atom": -1.069, "structure_is_from": "Alexandria"}, {"formula": "RbAgCl3", "space_group": "Pm-3m", "share_of_atoms": 0.25, "formation_energy_eV_per_atom": -1.366, "structure_is_from": "the Materials Project"}, {"formula": "ICl", "space_group": "P2_1/c", "share_of_atoms": 0.1, "formation_energy_eV_per_atom": -0.251, "structure_is_from": "the Materials Project"}], "energy_above_that_mixture_meV_per_atom": 82}, "notes_on_the_results": {"notes": ["The crystal's relaxation moved far from the starting structure.", "Through its 5 Cl, Ag1 shares an edge with 1 Ag, and corners with 4 Ag (Ag–Cl–Ag 121 to 160°) and 2 I. Through its 5 Cl, Ag2 shares an edge with 1 Ag, and corners with 2 Ag (Ag–Cl–Ag 121 to 132°) and 3 I. Through its 4 Cl, I shares corners with 5 Ag. That count leaves out Rb.", "Started from a learned potential's guess instead, DFT relaxes the crystal into another form, which isn't clearly lower.", "No moments survive from a start with parallel spins.", "The band gap is direct, at the zone-boundary point k = (0.5, 0.5, 0.5). Here k is in the reciprocal axes of the conventional cell."], "on_the_method": {"known_error": "On compounds with a large volume per atom in our tests, it missed measured formation enthalpies by 0.06 eV per atom and volumes by 1.7% on average. Its competing phases and elements may have used any of our builds. Put on one zero, their energies agreed within 0.13 meV per atom in nine of ten, but about one magnetic run in fifty ended in another state."}}, "run_times": {"relaxation_and_ground_state": ["The learned potential PET-MAD, first guess at the structure, which DFT may not use (10 atoms): 16 s on 4 vCPUs (AMD EPYC).", "r²SCAN+rVV10 single point, 4 runs (10 atoms): from 16 s (36 k-points, spin-polarised) to 22 s (150 k-points) on 16 vCPUs (Intel Xeon), summing to 76 s.", "r²SCAN+rVV10 single point, 3 runs (10 atoms): from 14 s (3×3×3 k-mesh, light settings) to 22 s (3×3×3 k-mesh, spin-polarised, light settings) on 4 vCPUs (Intel Xeon), summing to 56 s.", "r²SCAN+rVV10 relaxation, 5 runs (10 atoms): from 6 s (36 k-points, 2 steps) to 41 s (36 k-points, 21 steps) on 16 vCPUs, summing to 1.8 min.", "r²SCAN+rVV10 single point with band energies, 2 runs (10 atoms, 45 k-points): 5 s (bands at 39 k-points) and 31 s (bands at 156 k-points) on 16 vCPUs.", "r²SCAN+rVV10+SOC single point with band energies (10 atoms, 36 k-points, bands at 13 k-points): 18 s on 16 vCPUs (Intel Xeon).", "Together these used 68 vCPU-minutes."]}}